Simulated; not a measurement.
{"formula": "CoPt6Zn5", "space_group": "Immm", "property": "magnetic ground state among collinear orders", "method": {"name": "r²SCAN", "program": "dft", "known_error": "On metals of V to Ni other than oxides and halides in our tests, it told rightly whether a magnet has a net moment or is an antiferromagnet in 82 of 96, made strong magnets' net moments 14% too large on average, and gave moments to 13 of 22 that have no magnetic order. Its competing phases and elements may have used any of our builds. Put on one zero, their energies agreed within 0.13 meV per atom in nine of ten, but about one magnetic run in fifty ended in another state."}, "notes": ["The moments are spins alone, and a site's is that within a sphere whose radius is about 0.4 of its atom's shortest bond.", "A label such as Pt1 counts that element's sites, in the structure's order.", "The values with spin–orbit coupling rest on a further run, with no atom moved and the spins started along c. All the others leave it out.", "r²SCAN puts the magnetic metals Cr, Fe and Co too low in energy beside many of their compounds, so one that has been made can seem unstable, most of all where that element is among its competing phases.", "Plain r²SCAN's moments in the antiferromagnetic metals that we tested were about right where the measured ones are large, but 1 to 2 μB too high where those are about 2 μB or less. Plain r²SCAN also gives moments, small or large, to many metals that have no magnetic order."], "caution": "Some of these results are doubtful; see the notes after them.", "values": {"magnetic_order": "antiferromagnetic", "kind_of_order_is_decided_in_this_method": true, "net_moment_μB_per_formula_unit": 0.0, "site_moments_μB": {"Co": [2.22, -2.22], "Pt1": [0.07, -0.07], "Pt2": [0.04, -0.04]}, "with_spin_orbit": {"sizes_of_spin_moments_μB": {"Co": 2.21}}, "without_it_on_the_same_k_points": {"sizes_of_spin_moments_μB": {"Co": 2.24}}, "list_of_orders": [{"order": "the ground state's order (spins opposed in none of the Co–Co pairs at 4.02 Å, all at 6.98 Å and half at 7.24 Å)", "energy_meV_per_magnetic_atom": -17.0}, {"order": "spins opposed in all of the Co–Co pairs at 4.02 Å, none at 6.98 Å and half at 7.24 Å", "energy_meV_per_magnetic_atom": -14.1}, {"order": "spins opposed in none of the Co–Co pairs at 4.02 Å, none at 6.98 Å and all at 7.24 Å", "energy_meV_per_magnetic_atom": -10.3}, {"order": "parallel spins", "energy_meV_per_magnetic_atom": 0}]}, "structure": {"cell": {"a": 4.017, "b": 6.988, "c": 12.036}, "sites": [["Co", "2a", 0, 0, 0], ["Pt", "4h", 0, 0.2472, 0.5], ["Pt", "8l", 0, 0.2509, 0.1666], ["Zn", "2d", 0.5, 0, 0.5], ["Zn", "4i", 0, 0, 0.3318], ["Zn", "4j", 0.5, 0, 0.1618]], "relaxed_in": "r²SCAN", "starting_structure": "a calculated one from the Alexandria database"}, "ground_state": {"method": "r²SCAN", "program": "dft", "energy_above_hull_meV_per_atom": 15}, "notes_on_the_results": {"notes": ["By their coarse meshes of k-points, the list's energies can be several meV off.", "Spins are parallel out to 4.02 Å, and opposed in all of the Co–Co pairs at 6.99 Å and in half at 7.24 Å. The spins form alternating (011) layers, 6.0 Å apart.", "This is the lowest state found from six collinear starts. The list's distances and energies, per Co, are from rougher runs with fewer k-points, on the structure relaxed from parallel spins. With the two compared states relaxed and with the full k-points, this state lies 29 meV per Co below parallel spins. The list leaves out further states, from +30 up."]}}